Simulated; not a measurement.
{"formula": "RbHgF3", "space_group": "Pm-3m", "property": "effective masses", "method": {"name": "r²SCAN without spin–orbit coupling or phonons, as the bare bands' conductivity masses, averaged over each edge's carriers at 300 K", "program": "The DFT code and BoltzTraP2 26.3.1"}, "notes": ["The distance to the next band is the least at one k-point, among the states within 0.1 eV of the edge.", "Spin–orbit coupling on its heavy atoms can change the masses markedly.", "The remaining notes are on the crystal's structure and ground state.", "A real form can lie above another if it is made at high pressure or temperature. DFT can also misrank two forms, as r²SCAN puts rutile above anatase, and hcp Co above bcc.", "The gap of a halide in r²SCAN is typically 25 to 35% too narrow, by our tests.", "With spin–orbit coupling a gap in r²SCAN is usually too narrow, so it needn't be nearer the real one than the gap without."], "caution": "Some of these results are doubtful; see the notes after them.", "structure": {"cell": {"a": 4.539}, "sites": [["Rb", "1a", 0, 0, 0], ["Hg", "1b", 0.5, 0.5, 0.5], ["F", "3c", 0, 0.5, 0.5]], "relaxed_in": "r²SCAN", "starting_structure": "a measured one from the Crystallography Open Database"}, "values": {"electron_mass_mₑ": 0.37, "electron_density_of_states_mass_mₑ": 0.37, "effective_density_of_conduction_states_at_300_K_per_cm3": 5.6e+18, "conduction_bottom_at": "Γ", "distance_to_the_next_conduction_band_eV": "over 5", "hole_mass_mₑ": 0.88, "hole_density_of_states_mass_mₑ": 6.1, "effective_density_of_valence_states_at_300_K_per_cm3": 3.8e+20, "valence_top_at": "R", "distance_to_the_next_valence_band_eV": 0.0}, "ground_state": {"method": "r²SCAN", "program": "dft", "energy_above_hull_meV_per_atom": 11, "magnetic_order": "none"}, "notes_on_the_results": {"notes": ["Electrons, whose edge lies at Γ: 0.37 mₑ in all directions. Their density-of-states mass, with all bands and valleys, is 0.37 mₑ. At the edge's own wavevector, the next band lies 6.55 eV higher. Among the states within 0.1 eV of the edge, that vertical distance falls to about 6.43 eV.", "Two bands meet at the valence top.", "HSE06 puts the valence top at M, so the holes' masses may differ from these.", "The gap of these bands, 1.13 eV, is well under HSE06's with spin–orbit coupling, 2.21, so their edges may be other states than the real ones, or have other shapes.", "The remaining notes are on the crystal's structure and ground state.", "The crystal lies 11 meV per atom above another structure of this formula, one built by analogy with a form of KCdF₃, in space group Pnma."], "on_the_method": {"known_error": "These bands' gap is far from HSE06's, which our tests don't cover, and a light band's mass can then be off by a factor of two or more."}}, "run_times": {"this_property": ["r²SCAN single point with band energies, 7 runs (5 atoms, 5×5×5 k-mesh): from 4 s (bands at 1 k-point) to 10 s (bands at 320 k-points) on 4 vCPUs (AMD EPYC), summing to 46 s.", "BoltzTraP2, band interpolation and Boltzmann transport (5 atoms, 3 bands, 402 irreducible k-points): 33 s on 4 vCPUs (AMD EPYC).", "Together these used 5.3 vCPU-minutes."]}}